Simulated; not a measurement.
{"formula": "Sr3NiRh2O9", "space_group": "P-3m1", "property": "magnetic ordering temperature, exchange couplings and magnons", "method": {"name": "r²SCAN linear response, with a classical Monte Carlo", "program": "The DFT code and UppASD 6.0.2"}, "notes": ["The spins are turned slightly, with all the electrons free to relax, and the energy is mapped on E = −Σ J e·e over pairs of unit vectors, so a positive J favours parallel spins.", "The response leaves out the U with which the crystal was relaxed.", "The Curie–Weiss temperature is much rougher than an ordering temperature, and can have the wrong sign where couplings compete.", "A coupling's neighbours are the number of such pairs that an atom of its first site has, on average.", "An element's sites are numbered as they come in the structure.", "The remaining notes are on the crystal's structure and ground state.", "r²SCAN+U can choose the wrong magnetic order, or give one to a crystal that really has none."], "caution": "Some of these results are doubtful; see the notes after them.", "values": {"curie_temperature_K": 451, "mean_field_temperature_K": 785, "curie_weiss_temperature_K": 733, "model_keeps_the_order": true, "magnon_bandwidth_meV": 413, "mean_spins_with_what_they_induce_μB": {"Ni": 1.83, "Rh": 2.09}, "chief_couplings": [{"pair": "Ni–Rh", "distance_Å": 3.92, "neighbours": 6, "J_meV": 23.3}, {"pair": "Ni–Rh", "distance_Å": 5.56, "neighbours": 6, "J_meV": -3.6}, {"pair": "Ni–Rh", "distance_Å": 7.85, "neighbours": 6, "J_meV": 2.6}, {"pair": "Rh–Rh", "distance_Å": 3.94, "neighbours": 3, "J_meV": 58.6}, {"pair": "Rh–Rh", "distance_Å": 5.54, "neighbours": 6, "J_meV": 1.3}, {"pair": "Rh–Rh", "distance_Å": 5.54, "neighbours": 3, "J_meV": -0.5}, {"pair": "Ni–Ni", "distance_Å": 5.54, "neighbours": 6, "J_meV": -5.9}, {"pair": "Ni–Ni", "distance_Å": 11.77, "neighbours": 6, "J_meV": -3.9}, {"pair": "Ni–Ni", "distance_Å": 11.77, "neighbours": 6, "J_meV": 0.0}]}, "structure": {"cell": {"a": 5.543, "c": 6.809}, "sites": [["Sr", "1a", 0, 0, 0], ["Sr", "2d", "1/3", "2/3", 0.3421], ["Ni", "1b", 0, 0, 0.5], ["Rh", "2d", "1/3", "2/3", 0.8317], ["O", "3e", 0.5, 0, 0], ["O", "6i", 0.1701, 0.8299, 0.6715]], "relaxed_in": "r²SCAN+U (U = 2.4 eV on Ni)", "starting_structure": "a calculated one from the Alexandria database"}, "ground_state": {"method": "r²SCAN+U", "program": "dft", "energy_above_hull_meV_per_atom": 6, "magnetic_order": "ferromagnetic"}, "notes_on_the_results": {"notes": ["An oxide or a halide without a gap is often a false metal, whose couplings can be far from the real crystal's.", "In this calculation it is a metal. The moments on O1 (0.25 μB) and O2 (0.19 μB) count as induced, and not as spins. Induced moments are by Hirshfeld's partitioning.", "All of one atom's couplings add up to: Ni +70.5, Rh +236 meV. The model fades them out between 12 and 24 Å, and each sum is of the faded ones, though the chief couplings are given whole.", "In the model this order is stable against every small turn, so no spiral, canting or other order lies lower.", "The magnons are from linear spin-wave theory without anisotropy, and the stiffness D of ħω = Dq² is 207 meV Å², the geometric mean of three principal values that run from 130 to 270. That is an exchange stiffness A of 2.7 pJ/m. But the long waves depend too much on distant couplings for that to be given as a value. The higher magnons would be broadened by the electrons' spin flips.", "The response is on a k-mesh of 486 points, with a smearing of 0.1 eV.", "A metal's distant couplings converge slowly. In our test on 142 metals of up to 16 atoms, by the force theorem, a k-mesh 1.5 times as fine, with the couplings faded out by 36 Å, changed the mean-field temperature by a median 1%. It changed those stiffnesses and magnon speeds that we would give as values by a median 3%, and one in ten by over 14%, and it reversed the order's stability against small turns in 9 of the metals.", "The remaining notes are on the crystal's structure and ground state.", "The Rh ions lie on a symmetry axis and, by a rough count from the net moment, may have their d level partly filled, and no run started from a Jahn–Teller distortion that alternates from ion to ion. So r²SCAN+U could have missed a gap that needs such a distortion, or an order of the orbitals or charges.", "The crystal comes out as a metal with its U, which suits insulators: a U favours moments, and an order of charges or orbitals that would open a gap can be missed.", "The ground state leaves out spin–orbit coupling, which is strong on Rh, and can change or remove the moments, and with them the order and any gap."]}, "run_times": {"this_property": ["r²SCAN single point (15 atoms, 100 k-points, spin-polarised, light settings): 21 s on 4 vCPUs (AMD EPYC).", "r²SCAN single point with exchange couplings (15 atoms, 486 k-points, spin-polarised): 4.6 min on 8 vCPUs (Intel Xeon).", "UppASD, classical Heisenberg Monte Carlo temperature scan with the model's ground state and spin waves (3 spins and 1,422 couplings per cell, supercells of some thousands of spins): 4.5 min on 2 vCPUs (AMD EPYC).", "Together these used 47 vCPU-minutes."]}}